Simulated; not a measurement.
{"formula": "AlCr3VTe8", "space_group": "R3m", "property": "magnetic moments under pressure", "method": {"name": "r²SCAN+rVV10, from cells of slightly less and more volume with the shape and atoms relaxed, at 0 K", "program": "dft", "known_error": "In our tests of r²SCAN on three strongly magnetic metals, the net moment's fall with pressure was within 12% of the measured one in two of them, but three times too small in YFe₂, and in 29 crystals whose d ln m/d ln V was 1 or more, another meta-GGA found no magnetic order in half, and typically differed by a factor of two in the rest."}, "notes": ["The values leave out spin–orbit coupling.", "The remaining notes are on the crystal's structure and ground state.", "r²SCAN+rVV10 can give a metal moments that are too large, or that the real one lacks, and can choose the wrong order."], "caution": "Some of these results are doubtful; see the notes after them.", "values": {"log_moment_slope_with_log_volume": 0.56, "hydrostatic_bulk_modulus_GPa": 45.9}, "structure": {"cell": {"a": 7.94, "c": 19.205}, "sites": [["Al", "3a", 0, 0, 0], ["Cr", "9b", 0.1572, 0.8428, 0.4584], ["V", "3a", 0, 0, 0.6057], ["Te", "3a", 0, 0, 0.3751], ["Te", "3a", 0, 0, 0.864], ["Te", "9b", 0.1514, 0.8486, 0.7074], ["Te", "9b", 0.165, 0.835, 0.2031]], "relaxed_in": "r²SCAN+rVV10", "starting_structure": "a calculated one, made by putting other elements into a structure from the Materials Project or the Crystallography Open Database and relaxing it with the learned potential PET-OMat"}, "ground_state": {"method": "r²SCAN+rVV10", "program": "dft", "energy_above_hull_meV_per_atom": 30, "magnetic_order": "ferromagnetic"}, "notes_on_the_results": {"notes": ["With 2% less and more volume (steps of 0.02 in ln V), and the shape and atoms relaxed, in the same magnetic order, the pressure changes by +0.96 and −0.87 GPa, which is a bulk modulus of 45.9 GPa. Each 1% of volume changes a by 0.32% and c by 0.35%.", "The integral of the spin density's size, which is 1.15 μB per atom, changes by −1.13% when squeezed and by +1.12% when stretched, so d ln m/d ln V is 0.56. The net moment changes by −0.001 and +0.001 μB per formula unit.", "Its elastic constants didn't settle whether the structure is mechanically stable, and these results are for it with its symmetry kept.", "The remaining notes are on the crystal's structure and ground state.", "The V ions lie on a symmetry axis and, by a rough count from the net moment, may have their d level partly filled, and no run started from a Jahn–Teller distortion that alternates from ion to ion. So r²SCAN+rVV10 could have missed a gap that needs such a distortion, or an order of the orbitals or charges.", "Spin–orbit coupling takes the ground state's density of states at the Fermi level from 0.18 to 0.23 per eV per atom."]}, "run_times": {"this_property": ["r²SCAN+rVV10 relaxation in a fixed cell, 5 runs (13 atoms, 7×7×7 k-mesh, spin-polarised): from 74 s (3 steps) to 2.5 min (6 steps) on 16 vCPUs (AMD EPYC), summing to 9.0 min."]}}